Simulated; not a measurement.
{"formula": "La2MgAlN", "space_group": "P4/mmm", "property": "electric field gradients and quadrupole couplings", "method": {"name": "r²SCAN", "program": "dft", "known_error": "In our tests on 74 crystals, 83 quadrupole couplings of various elements lay typically 10% from the measured ones, and within 25% four times in five, though small ones can be far off."}, "notes": ["The gradients are for atoms at rest. Vzz is the tensor's principal value of largest size. A coupling is the size of eQVzz/h, for the isotope's tabulated quadrupole moment Q (Stone, IAEA, INDC(NDS)-0833, 2021)."], "caution": "Some of these results are doubtful; see the notes after them.", "structure": {"cell": {"a": 5.149, "c": 4.388}, "sites": [["La", "2e", 0, 0.5, 0.5], ["Mg", "1a", 0, 0, 0], ["Al", "1c", 0.5, 0.5, 0], ["N", "1b", 0, 0, 0.5]], "relaxed_in": "r²SCAN", "starting_structure": "a calculated one from the Alexandria database"}, "values": {"sites": {"La": {"Vzz_1e21_V_per_m2": -21.2, "asymmetry": 0.41, "isotope": "139La", "quadrupole_coupling_size_MHz": 106, "highest_NQR_line_MHz": 22.3}, "Mg": {"Vzz_1e21_V_per_m2": -3.04, "asymmetry": 0.0, "isotope": "25Mg", "quadrupole_coupling_size_MHz": 14.6, "highest_NQR_line_MHz": 4.39}, "Al": {"Vzz_1e21_V_per_m2": -0.15, "asymmetry": 0.0, "Vzz_axis": "along c", "isotope": "27Al", "quadrupole_coupling_size_MHz": 0.534, "highest_NQR_line_MHz": 0.16}, "N": {"Vzz_1e21_V_per_m2": 4.14, "asymmetry": 0.0, "isotope": "14N", "quadrupole_coupling_size_MHz": 2.05, "highest_NQR_line_MHz": 1.54}}}, "ground_state": {"method": "r²SCAN", "program": "dft", "energy_above_hull_meV_per_atom": 92, "magnetic_order": "none"}, "notes_on_the_results": {"notes": ["At Al, a coarser mesh of k-points changes the gradient by 21%.", "By Löwdin's projections, Al's p orbital along the axis of Vzz holds 0.77 electrons, and the two across it 0.92 each on average. These counts move charge from anions to cations, so they compare only between sites with like neighbours, and to about 0.03 electron. In our tests an imbalance of under 0.2 electron followed the gradient poorly.", "At La, Mg and N, a coarser mesh of k-points may change the gradient by up to a quarter, or by 0.04 × 10²¹ V/m² where it is small."]}, "run_times": {"this_property": ["r²SCAN single point with electric field gradients, 2 runs (5 atoms): 9 s (1,600 k-points) and 13 s (3,146 k-points) on 4 vCPUs (AMD EPYC).", "r²SCAN single point (5 atoms, 768 k-points): 7 s on 4 vCPUs (AMD EPYC).", "Together these used 1.9 vCPU-minutes."]}}